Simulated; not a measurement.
{"formula": "CsCa(CO3)F", "space_group": "P-62m", "property": "band gap under pressure", "method": {"name": "r²SCAN, from cells of slightly less and more volume with the shape and atoms relaxed, at 0 K", "program": "dft", "known_error": "In our tests of r²SCAN on nine mostly stiff crystals without moments, the gap's dE/d ln V was on average 1.0 eV from the measured one and its dE/dP 7 meV per GPa, though a soft crystal's error per GPa can be many times that."}, "notes": ["The remaining notes are on the crystal's structure and ground state.", "The gap in r²SCAN is typically 20 to 30% too narrow, by our tests."], "structure": {"cell": {"a": 9.282, "c": 4.549}, "sites": [["Cs", "3f", 0.279, 0, 0], ["Ca", "3g", 0.6135, 0, 0.5], ["C", "1b", 0, 0, 0.5], ["C", "2d", "1/3", "2/3", 0.5], ["O", "3g", 0.8614, 0, 0.5], ["O", "6k", 0.2068, 0.5183, 0.5], ["F", "3f", 0.6158, 0, 0]], "relaxed_in": "r²SCAN", "starting_structure": "a measured one from the Crystallography Open Database"}, "values": {"gap_slope_with_pressure_meV_per_GPa": 57.4, "gap_slope_with_log_volume_eV": -3.12, "least_direct_gap_slope_with_log_volume_eV": -3.12, "hydrostatic_bulk_modulus_GPa": 54.3}, "ground_state": {"method": "r²SCAN", "program": "dft", "energy_above_hull_meV_per_atom": 0, "band_gap_eV": 5.2, "magnetic_order": "none"}, "notes_on_the_results": {"notes": ["With 2% less and more volume (steps of 0.02 in ln V), and the shape and atoms relaxed, the pressure changes by +1.14 and −1.03 GPa, which is a bulk modulus of 54.3 GPa. Each 1% of volume changes a by 0.31% and c by 0.38%.", "The r²SCAN gap changes by +61 meV when squeezed and by −63 meV when stretched, so dE/d ln V is −3.12 eV and dE/dP is 57.4 meV per GPa.", "The gap stays direct, so the least direct gap has nearly the same slope."]}, "run_times": {"this_property": ["r²SCAN relaxation in a fixed cell, 5 runs (21 atoms, 128 k-points): from 15 s to 22 s (both of those: 3 steps) on 16 vCPUs (AMD EPYC), summing to 86 s.", "r²SCAN single point with band energies, 3 runs (21 atoms, 45 k-points): from 13 s (bands at 32 k-points) to 16 s (bands at 30 k-points) on 16 vCPUs (AMD EPYC), summing to 44 s.", "Together these used 35 vCPU-minutes."]}}